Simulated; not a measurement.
{"formula": "CsRb2HfBr8", "space_group": "P2/m", "property": "electric field gradients and quadrupole couplings", "method": {"name": "r²SCAN+rVV10", "program": "dft", "known_error": "In our tests on 74 crystals, 83 quadrupole couplings of various elements lay typically 10% from the measured ones, and within 25% four times in five, though small ones can be far off."}, "notes": ["The gradients are for atoms at rest. Vzz is the tensor's principal value of largest size. A coupling is the size of eQVzz/h, for the isotope's tabulated quadrupole moment Q (Stone, IAEA, INDC(NDS)-0833, 2021). A site's number counts its element's sites in the structure's order.", "Spin–orbit coupling is left out, which can move the gradients at and beside Hf. In our tests it moved some heavy elements' by next to nothing, and Bi's in Bi₂Se₃ by over half."], "caution": "Some of these results are doubtful; see the notes after them.", "structure": {"cell": {"a": 6.045, "b": 7.334, "c": 9.695, "beta": 107.23}, "sites": [["Cs", "1a", 0, 0, 0], ["Rb", "2n", 0.3478, 0.5, 0.6841], ["Hf", "1c", 0, 0, 0.5], ["Br", "2m", 0.359, 0, 0.7318], ["Br", "2n", 0.2439, 0.5, 0.0008], ["Br", "4o", 0.1776, 0.2497, 0.3737]], "relaxed_in": "r²SCAN+rVV10", "starting_structure": "a calculated one from the Alexandria database"}, "values": {"sites": {"Cs": {"Vzz_1e21_V_per_m2": 2.8, "asymmetry": 0.14, "isotope": "133Cs", "quadrupole_coupling_size_MHz": 0.232, "highest_NQR_line_MHz": 0.05}, "Rb": {"Vzz_1e21_V_per_m2": -2.7, "asymmetry": 0.19, "isotope": "87Rb", "quadrupole_coupling_size_MHz": 8.7, "highest_NQR_line_MHz": 4.38}, "Hf": {"Vzz_1e21_V_per_m2": 3.85, "asymmetry": 1.0, "isotope": "177Hf", "quadrupole_coupling_size_MHz": 313, "highest_NQR_line_MHz": 59.9}, "Br1": {"Vzz_1e21_V_per_m2": 16.4, "asymmetry": 0.27, "Vzz_axis": "towards a neighbouring Hf", "isotope": "79Br", "quadrupole_coupling_size_MHz": 122, "highest_NQR_line_MHz": 61.9}, "Br2": {"Vzz_1e21_V_per_m2": 51.7, "asymmetry": 0.05, "Vzz_axis": "along a (towards a neighbouring Br)", "isotope": "79Br", "quadrupole_coupling_size_MHz": 386, "highest_NQR_line_MHz": 193}, "Br3": {"Vzz_1e21_V_per_m2": 15.1, "asymmetry": 0.15, "Vzz_axis": "towards a neighbouring Hf", "isotope": "79Br", "quadrupole_coupling_size_MHz": 112, "highest_NQR_line_MHz": 56.4}}}, "ground_state": {"method": "r²SCAN+rVV10", "program": "dft", "energy_above_hull_meV_per_atom": 44, "magnetic_order": "none"}, "notes_on_the_results": {"notes": ["By Löwdin's projections, Br1's p orbital along the axis of Vzz holds 1.71 electrons, and the two across it 1.85 each on average; Br2's p orbital along the axis of Vzz holds 1.48 electrons, and the two across it 1.93 each on average; Br3's p orbital along the axis of Vzz holds 1.73 electrons, and the two across it 1.86 each on average. These counts move charge from anions to cations, so they compare only between sites with like neighbours, and to about 0.03 electron. In our tests such counts followed large changes of a gradient, but not always those of about 10%.", "At Cs, Rb and Hf, a coarser mesh of k-points may change the gradient by up to a quarter, or by 0.04 × 10²¹ V/m² where it is small.", "Where the asymmetry is near 1, Vzz's sign and axis say little.", "The remaining notes are on the crystal's structure and ground state.", "The ground state's Fermi level lies about 1.1 eV below a gap of about 1.2 eV, with 1 hole between them for every 12 atoms.", "In our runs, under 1% of the halogen-rich crystals that began from a measured structure were metals without moments. So the real crystal may distort, split its valences or take moments, and have a gap, though HSE06 seldom opened one in such a metal's own structure."]}, "run_times": {"this_property": ["r²SCAN+rVV10 single point with electric field gradients, 2 runs (12 atoms): 21 s (216 k-points) and 51 s (480 k-points) on 16 vCPUs (Intel Xeon).", "r²SCAN+rVV10 single point (12 atoms, 216 k-points): 25 s on 16 vCPUs (Intel Xeon).", "Together these used 26 vCPU-minutes."]}}